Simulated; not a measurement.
{"formula": "(NH4)3Fe(PO3F)2F2", "space_group": "P2_1/m", "property": "band gap", "method": {"name": "HSE06, without phonons or spin–orbit coupling", "program": "dft", "known_error": "In our tests on 44 magnetic insulators of 3d metals, HSE06 missed the measured gap, mostly an edge of absorption, by 0.7 eV on average, and was usually too wide."}, "notes": ["Whether the gap is direct is judged in the zone of the magnetic cell, which is twice as large as the crystal's primitive cell and folds its bands.", "Excitations within a partly filled d shell can absorb light far below this gap.", "The remaining notes are on the crystal's structure and ground state.", "r²SCAN+U+rVV10 can choose the wrong magnetic order, or give one to a crystal that really has none."], "caution": "The crystal's structure or ground state is in some doubt; see the notes after the results.", "values": {"band_gap_eV": 4.24, "gap_type": "direct", "least_direct_gap_eV": 4.24, "sizes_of_the_largest_moments_within_atomic_spheres_μB": {"Fe": 4.07, "F": 0.13}}, "structure": {"cell": {"a": 7.945, "b": 5.239, "c": 12.054, "beta": 104.55}, "sites": [["N", "2e", 0.1409, 0.25, 0.4289], ["N", "2e", 0.3746, 0.25, 0.0767], ["N", "2e", 0.7685, 0.25, 0.7568], ["H", "2e", 0.2307, 0.25, 0.3788], ["H", "2e", 0.2656, 0.25, 0.1093], ["H", "2e", 0.3358, 0.25, 0.9889], ["H", "2e", 0.6542, 0.25, 0.7832], ["H", "2e", 0.7402, 0.25, 0.6699], ["H", "2e", 1.0169, 0.25, 0.3791], ["H", "4f", 0.1619, 0.0947, 0.4823], ["H", "4f", 0.1612, 0.5876, 0.214], ["H", "4f", 0.446, 0.0887, 0.1058], ["Fe", "2e", 0.2452, 0.25, 0.7399], ["P", "2e", 0.5968, 0.25, 0.3773], ["P", "2e", 0.8835, 0.25, 0.1232], ["O", "2e", 0.0775, 0.25, 0.1693], ["O", "2e", 0.4092, 0.25, 0.3165], ["O", "4f", 0.2069, 0.5095, 0.8532], ["O", "4f", 0.2996, 0.5123, 0.6342], ["F", "2e", 0.0144, 0.25, 0.6458], ["F", "2e", 0.4864, 0.25, 0.8395], ["F", "2e", 0.6051, 0.25, 0.5114], ["F", "2e", 0.8491, 0.25, -0.0122]], "relaxed_in": "r²SCAN+U+rVV10 (U = 2.5 eV on Fe)", "starting_structure": "a calculated one from the Materials Cloud three-dimensional crystals database, as copied in the data set Massive Atomic Diversity"}, "ground_state": {"method": "r²SCAN+U+rVV10", "program": "dft", "energy_above_hull_meV_per_atom": 0, "band_gap_eV": 3.03, "magnetic_order": "antiferromagnetic"}, "notes_on_the_results": {"notes": ["The remaining notes are on the crystal's structure and ground state.", "The crystal's relaxation moved far from the starting structure."]}, "run_times": {"this_property": ["HSE06 single point with band energies (112 atoms, 9 k-points, bands at 1 k-point, spin-polarised): 1.9 min on 32 vCPUs (AMD EPYC)."]}}